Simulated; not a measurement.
{"formula": "Mg2SnS4", "space_group": "Pnma", "property": "spin–orbit splittings at the band edges", "method": {"name": "r²SCAN with spin–orbit coupling", "program": "dft", "known_error": "In our tests on 11 semiconductors with no atom heavier than tellurium, r²SCAN's split-off energies were typically 5% under the measured ones (in Carrier and Wei, arXiv:cond-mat/0403409), while its gaps are usually too narrow, and its spin splittings have had only one test against measurement (Sakano et al., arXiv:1205.3005)."}, "notes": ["The bands, and so the gap, were made self-consistent with spin–orbit coupling, with no atom moved.", "The crystal has an inversion, which with time reversal keeps every level twofold, so no band's spins are split.", "Coordinates of k are in the reciprocal axes of the conventional cell.", "The remaining notes are on the crystal's structure and ground state.", "The gap in r²SCAN is typically 20 to 30% too narrow, by our tests."], "structure": {"cell": {"a": 13.011, "b": 7.541, "c": 6.242}, "sites": [["Mg", "4a", 0, 0, 0], ["Mg", "4c", 0.2306, 0.25, 0.4987], ["Sn", "4c", 0.41, 0.25, 0.9247], ["S", "4c", 0.0752, 0.25, 0.7511], ["S", "4c", 0.4078, 0.25, 0.3036], ["S", "8d", 0.1683, 0.5041, 0.2428]], "relaxed_in": "r²SCAN", "starting_structure": "a calculated one from the Materials Project"}, "values": {"r²SCAN_gap_without_the_coupling_eV": 2.67, "r²SCAN_gap_with_the_coupling_eV": 2.65, "valence_top_at": "Γ", "conduction_bottom_at": "near k = (0, 0, 0.35)", "valence_spin_splitting_meV": 0, "valence_spin_splitting_coefficient_α_eV_Å": 0, "conduction_spin_splitting_meV": 0, "conduction_spin_splitting_coefficient_α_eV_Å": 0}, "measured": ["Measured: band gap 2.05 eV (orthorhombic, approximate)."], "ground_state": {"method": "r²SCAN", "program": "dft", "energy_above_hull_meV_per_atom": 10, "magnetic_order": "none"}, "notes_on_the_results": {"notes": ["Without the coupling, neither edge is a threefold level that lies clear of the other bands, so no split-off energy is given."]}, "run_times": {"this_property": ["r²SCAN+SOC single point with band energies (28 atoms, 18 k-points, with a search for the band edges over many further k-points): 31 s on 16 vCPUs (AMD EPYC)."]}}